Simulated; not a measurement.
{"formula": "TiOF", "space_group": "Pmmn", "property": "relaxed structure and formation energy", "method": {"name": "r²SCAN+U+rVV10 (U = 1.4 eV on Ti)", "program": "dft", "known_error": "On oxides and halides with a U in our tests, it missed measured formation enthalpies by 0.03 eV per atom and volumes by 2% on average; but in 131 F-rich crystals, r²SCAN+rVV10, mostly without a U, made every volume smaller than the measured one, by 6% on average. Its competing phases and elements may have used any of our builds. Put on one zero, their energies agreed within 0.13 meV per atom in nine of ten, but about one magnetic run in fifty ended in another state."}, "notes": ["A learned potential took the relaxation's first steps, and DFT finished it. No distortion of lower symmetry was looked for, except any that an order of spins or orbitals brings, so the crystal may be unstable against one.", "The hull is built from a list of measured and predicted phases of these elements, in the same method. Most of those were relaxed by a learned potential and then loosely by DFT, which in a few left the potential's cell as it was.", "The energies of the metals with a U, and of O₂, F₂ and Cl₂, each have a shift that is fitted to measured formation enthalpies.", "In our tests on fluorides of Cr and Co, the method favoured the metal's higher valence by about 0.2 eV per metal atom, which bears on the energy above the hull.", "The formation energy is relative to Ti's fitted energy, O₂'s fitted energy and F₂'s fitted energy.", "Its gap is called direct or indirect in the zone of the magnetic cell, which is twice as large as the crystal's primitive cell and folds its bands.", "In our tests on six oxides and oxyhalides of Ti or V with one d electron, the gap in r²SCAN with a U was 0.1 to 0.7 eV too narrow in three, but about 0.8 too wide in the three whose measured gaps are only 0.1 to 0.2 eV.", "r²SCAN+U+rVV10 can choose the wrong magnetic order, or give one to a crystal that really has none.", "A U can give moments to a compound with one d electron that really has none, as it does the metal SrVO₃, and VO₂, whose ions really pair."], "caution": "Some of these results are doubtful; see the notes after them.", "values": {"formation_energy_eV_per_atom": -3.383, "energy_above_hull_meV_per_atom": 21, "band_gap_eV": 1.23, "gap_is_direct": false, "least_direct_gap_eV": 1.29, "density_g_per_cm3": 4.07, "volume_Å3_per_atom": 11.28, "magnetic_order": "antiferromagnetic", "kind_of_order_is_decided_in_this_method": true, "net_moment_μB_per_formula_unit": 0.0, "dimensions_of_bonding": 3, "is_polar": false, "nearest_neighbours_Å": {"Ti–O": 1.96, "Ti–F": 2.03}, "neighbours": {"Ti": "4 O (2 at 1.96 and 2 at 2.16 Å) and 2 F at 2.03 Å [TiO₄F₂ octahedron, uneven bonds, angles 77 to 108°]", "O": "4 Ti (2 at 1.96 and 2 at 2.16 Å)", "F": "2 Ti at 2.03 Å (108° apart)"}, "shortest_distances_of_other_pairs_Å": {"Ti–Ti": 3.18}, "lowest_mixture_of_other_formulas": [{"formula": "Ti2O3", "space_group": "Immm", "share_of_atoms": 0.556, "formation_energy_eV_per_atom": -3.153, "structure_is_from": "OQMD"}, {"formula": "TiF3", "space_group": "C2/c", "share_of_atoms": 0.444, "formation_energy_eV_per_atom": -3.678, "structure_is_from": "the Materials Project"}], "energy_above_that_mixture_meV_per_atom": 3}, "measured": ["Measured on TiOF (rutile, P42/mnm): density 4.22 g/cm³ (X-ray density, X-ray cell)."], "structure": {"origin_choice": 2, "cell": {"a": 3.284, "b": 3.767, "c": 5.47}, "sites": [["Ti", "2a", 0.25, 0.25, 0.1796], ["O", "2b", 0.25, 0.75, 0.0773], ["F", "2b", 0.25, 0.75, 0.6008]], "relaxed_in": "r²SCAN+U+rVV10 (U = 1.4 eV on Ti)", "before_relaxation": {"source": "a calculated one from the Open Quantum Materials Database", "space_group": "Pmmn", "origin_choice": 2, "cell": {"a": 2.994, "b": 3.983, "c": 5.584}, "sites": [["Ti", "2a", 0.25, 0.25, 0.1327], ["O", "2b", 0.25, 0.75, 0.1208], ["F", "2b", 0.25, 0.75, 0.6311]]}}, "notes_on_the_results": {"notes": ["Through its 4 O and 2 F, Ti shares edges with 6 Ti, and corners with 2 Ti (Ti–O–Ti 147°).", "The strongest bonds, judged by their lengths, form layers, but the longer bonds between those, of which the shortest is Ti–F at 2.98 Å, add up to enough for the network to count as three-dimensional. They wouldn't if all were about 0.1 Å longer, so calling it three-dimensional says little about how firmly the layers hold.", "The crystal lies 21 meV per atom above another structure of this formula, one from our own calculations in space group Pmn2_1. That structure has a formation energy of −3.404 eV per atom and 11.6 Å³ per atom, and is listed with 6 atoms in its primitive cell. On its own mesh of k-points, that structure's gap is 1.6 eV in r²SCAN+U+rVV10 (a full calculation may find another magnetic order, and a gap that differs by about 1 eV).", "The Ti₂O₃ in the mixture lies 6 meV per atom below its usual form, which is in space group R-3c (COD 9008082).", "Occupations of the d shells' natural orbitals, out of 1 for each spin, with U = 1.4 eV on Ti: Ti, majority 0.99, 0.24, 0.16, 0.12, 0.11 and minority 0.21, 0.16, 0.10 × 2, 0.06.", "The electrons with a U may settle in several states, and this is the lowest that a search found in this cell."]}, "run_times": {"relaxation_and_ground_state": ["The learned potential PET-MAD, first guess at the structure, which DFT may not use (6 atoms): 10 s on 4 vCPUs (Intel Xeon).", "r²SCAN+U+rVV10 single point, 3 runs (6 atoms, 120 k-points, spin-polarised): 19 to 22 s each on 4 vCPUs (Intel Xeon), summing to 61 s.", "r²SCAN+U+rVV10 search for the lowest filling of the orbitals, 2 runs (spin-polarised, light settings): 45 s (12 atoms, 18 k-points) and 3.9 min (6 atoms, 54 k-points) on 4 vCPUs (Intel Xeon).", "r²SCAN+U+rVV10 single point, 24 runs: from 5 s (6 atoms, 90 k-points, light settings) to 36 s (6 atoms, 280 k-points, spin-polarised, light settings) on 4 vCPUs (Intel Xeon), summing to 7.4 min.", "r²SCAN+U+rVV10 single point, 2 runs (spin-polarised, light settings): 10 s (12 atoms, 144 k-points) and 11 s (24 atoms, 32 k-points) on 16 vCPUs (AMD EPYC).", "r²SCAN+U+rVV10 relaxation, 5 runs (spin-polarised): from 7 s (6 atoms, 120 k-points, 2 steps) to 35 s (6 atoms, 540 k-points, 12 steps) on 16 vCPUs, summing to 95 s.", "r²SCAN+U+rVV10 single point with band energies, 3 runs (12 atoms, 280 k-points, spin-polarised): from 8 s (bands at 59 k-points) to 9 s (bands at 17 k-points) on 16 vCPUs, summing to 26 s.", "Together these used 91 vCPU-minutes."]}}